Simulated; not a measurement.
{"material": "amorphous SiO₂/largely crystalline HfO₂ with an oxide layer of 50% B and 50% Sc", "family": "dipole layers between amorphous silica and largely crystalline hafnia", "design": {"dopant": "B", "codopant": "Sc", "share": 50}, "added_cations_1e14_per_cm2": {"B": 3.63, "Sc": 3.63}, "method": "Learned potentials made this structure. NEP89 quenched the two films, and PET-MAD relaxed them, and then, with every mass set to 25 u, melted the middle of the stack at 5000 K, held it at 3200 K for 4.5 ps, cooled it to 1400 K in 9 ps and then to 100 K, and relaxed it. r²SCAN at 500 eV (PAW, Γ point, dipole correction) then relaxed it for up to 12 steps, towards 0.12 eV/Å. Atoms tagged 0 stayed where the potentials put them, and those tagged 2 moved as one body. The undoped stacks' and crystalline oxides' values were calculated beforehand in the DFT code, with the same PAW files. A threshold shift is the vacuum step of a blank, which is the same stack with a layer of HfO₂, less this stack's.", "check_against_measurements": "This method missed its check: for six elements, differences between mean shifts were 0.32 V off, where 0.25 was allowed and predicting no change gives 0.44. That supports a large change's direction, and not its size. The other quantities are unchecked. No measured shift was compared for B. Measured with Sc alone, in other stacks: −0.05 V for a whole film of its oxide, with fixed charge taken out (Adachi et al., ECS Transactions 11(4), 157, 2007).", "limits": "There is no silicon channel, gate metal or fixed charge, and the layer was put at the interface by hand. The potentials have no explicit long-range electrostatics. PET-MAD's energies favour large dipoles more than r²SCAN's do, so it probably exaggerates differences between layers. The slab's free faces can set its gap. The melt's height is fixed by an assumed volume for each oxide, which the added thickness mostly repeats.", "note": "This is one small glass. Its step scatters from glass to glass by 0.6 to 1.2 V, depending on the layer, so only the mean of many is a prediction. A state's shares are as the DFT code divides it among the atoms, and another division would give other shares.", "zero_of_the_shifts": "The blank only adds HfO₂ to HfO₂, which should shift nothing, yet its vacuum step lies 0.26 ± 0.05 V from that of the stack with no layer, for an unknown cause. So the zero of these shifts is unsure by about that much, and those from the blank were mostly more negative than the measured ones. This layer's mean shift is negative from the blank and positive from the stack with no layer, so the calculation doesn't show which way it moves a threshold.", "threshold_shift_of_all_cells_V": {"mean": -0.208, "standard_error": 0.075, "cells": 126, "mean_from_the_stack_with_no_layer": 0.061}, "r2SCAN": {"vacuum_step_hafnia_less_silica_eV": -2.208, "slab_gap_eV": 4.2, "highest_filled_state_shares": {"Si": 0.04, "O": 0.95, "Hf": 0.0, "Sc": 0.0, "B": 0.0}, "lowest_empty_state_shares": {"Si": 0.0, "O": 0.39, "Hf": 0.58, "Sc": 0.03, "B": 0.0}, "threshold_shift_V": 0.356, "largest_force_left_eV_per_angstrom": 0.07, "dopants": {"B": {"effective_coordination_number": 2.96, "oxygen_bond_angstrom": 1.372, "share_of_its_oxygens_on_Si": 0.36, "share_of_its_oxygens_on_Hf": 0.45}, "Sc": {"effective_coordination_number": 4.88, "oxygen_bond_angstrom": 2.064, "share_of_its_oxygens_on_Si": 0.28, "share_of_its_oxygens_on_Hf": 0.78}}, "Si_O_Si_bridges": 41, "oxygens_on_one_Si": 14, "O_O_bonds": 0}, "structure_from_the_learned_potentials": {"cell_angstrom": [10.5, 10.5, 29.0], "elements": "Si Si Si O O O O O Si O O O O O O O O O Si O Si O O O Si O O O O O Si O Si O O Si Si O Si Si Si O O O Si O O O Si O O Si O Si Si O O O O O O O O Si O O O Si Si O Si Si Hf O O Hf Hf O Hf O O O O O O Hf O Hf O Hf Hf O O Hf Hf O O O O Hf O O Hf O O O O Hf Hf Hf O Hf O O O O O Hf O O O O O Hf O Hf Hf O Hf O O O Hf O Hf O O O O O Hf O O O O O Sc Sc B O O O Sc O Sc B B O O O B O O O", "tags": "10100011001001011011010010101011010110001111011001101101000110010101100012212221222112122222121212221112112111221111212111212122111122222121112111111111111111111111", "positions_angstrom": [[5.889, 9.335, 11.012], [5.356, 6.507, 6.08], [5.562, 1.556, 9.413], [4.18, 5.397, 5.919], [1.628, 4.806, 5.848], [1.114, 8.47, 8.014], [4.912, 2.438, 10.58], [3.015, 3.047, 12.314], [8.049, 5.33, 6.292], [6.78, 2.412, 8.745], [8.612, 0.546, 14.641], [6.089, 2.103, 6.228], [2.906, 4.525, 8.143], [9.902, 3.878, 15.014], [0.042, 10.028, 6.216], [3.526, 10.156, 14.616], [6.371, 7.101, 13.071], [6.75, 5.894, 5.487], [2.757, 5.548, 9.397], [7.264, 8.869, 11.746], [1.043, 8.726, 6.422], [5.4, 8.133, 10.024], [2.514, 9.02, 5.863], [9.442, 9.755, 8.548], [1.01, 1.866, 9.622], [4.476, 9.098, 7.766], [2.324, 9.332, 12.48], [7.927, 3.803, 6.8], [10.054, 2.11, 13.076], [8.487, 1.21, 6.997], [10.457, 4.504, 10.718], [1.159, 0.671, 10.706], [0.017, 8.71, 9.172], [10.05, 4.567, 12.311], [3.513, 2.834, 6.206], [9.458, 3.553, 13.451], [10.041, 0.715, 13.893], [0.571, 7.324, 5.762], [4.574, 1.642, 6.579], [4.758, 7.742, 8.6], [3.505, 3.209, 10.803], [0.022, 2.967, 10.25], [6.067, 0.161, 10.094], [7.885, 6.582, 17.73], [0.358, 5.767, 6.201], [2.477, 2.544, 9.694], [0.715, 8.759, 10.605], [5.62, 6.753, 7.663], [9.351, 6.058, 8.726], [3.744, 4.819, 10.469], [9.134, 5.021, 9.921], [4.083, 9.208, 6.185], [4.855, 9.62, 12.25], [2.887, 7.532, 18.68], [9.804, 0.37, 7.419], [9.554, 7.456, 9.429], [4.896, 7.964, 5.461], [0.142, 5.61, 7.821], [4.504, 1.344, 8.184], [6.183, 9.199, 16.0], [1.201, 1.356, 17.826], [0.369, 1.413, 8.124], [4.37, 0.25, 5.762], [3.699, 9.176, 13.297], [9.456, 5.36, 5.465], [1.283, 5.394, 10.214], [3.315, 7.041, 8.767], [1.036, 9.893, 11.681], [5.248, 6.646, 14.161], [8.207, 6.273, 7.612], [3.06, 4.377, 6.52], [7.349, 2.369, 7.209], [7.878, 10.2, 16.25], [9.95, 5.284, 23.483], [6.453, 8.091, 23.538], [10.075, 2.611, 18.09], [1.203, 9.242, 23.107], [9.952, 0.034, 23.484], [8.201, 3.992, 23.112], [10.251, 3.901, 19.536], [1.202, 7.772, 21.717], [1.2, 5.248, 21.525], [2.95, 5.284, 23.478], [7.816, 3.405, 13.531], [4.762, 2.527, 18.597], [2.952, 1.409, 22.008], [6.724, 3.728, 19.793], [8.204, 9.241, 23.112], [6.449, 2.842, 23.539], [6.451, 1.405, 22.014], [1.201, 3.992, 23.107], [8.199, 2.521, 21.725], [6.571, 1.058, 19.76], [2.952, 6.658, 22.009], [8.096, 5.284, 19.407], [4.71, 10.498, 21.526], [6.34, 6.307, 19.825], [2.953, 8.094, 23.534], [4.707, 5.249, 21.527], [4.702, 3.992, 23.109], [2.845, 4.15, 18.952], [1.416, 6.9, 18.171], [4.637, 0.322, 19.228], [8.202, 7.771, 21.723], [0.806, 9.354, 17.492], [8.424, 3.991, 17.743], [8.201, 5.245, 21.528], [6.065, 7.872, 17.549], [1.196, 10.352, 19.346], [7.464, 5.266, 16.181], [4.704, 7.773, 21.72], [9.949, 1.406, 22.011], [4.109, 7.276, 17.671], [9.842, 6.432, 19.755], [4.725, 5.162, 13.94], [5.848, 4.696, 17.614], [8.201, 10.496, 21.529], [6.702, 2.696, 17.928], [6.451, 5.282, 23.486], [6.252, 0.99, 16.916], [2.79, 9.034, 19.297], [1.693, 4.515, 14.825], [1.2, 10.498, 21.525], [4.808, 0.924, 15.534], [9.955, 8.094, 23.535], [8.367, 10.496, 19.472], [4.705, 9.242, 23.109], [1.199, 2.521, 21.717], [1.216, 5.266, 19.431], [3.613, 2.51, 15.727], [5.562, 9.134, 18.945], [9.99, 9.201, 19.657], [6.453, 6.656, 22.012], [4.702, 2.523, 21.719], [9.951, 6.657, 22.01], [6.452, 0.032, 23.487], [2.953, 0.035, 23.477], [8.364, 8.24, 13.718], [2.95, 2.844, 23.533], [8.53, 1.272, 17.737], [4.917, 4.68, 19.414], [2.847, 1.128, 19.896], [9.952, 2.844, 23.536], [9.988, 1.253, 19.832], [5.967, 1.899, 14.182], [9.15, 8.477, 15.92], [2.913, 2.54, 17.689], [3.346, 3.803, 14.076], [8.761, 7.643, 14.89], [0.824, 3.778, 16.93], [0.691, 0.729, 15.021], [4.027, 7.732, 13.97], [1.866, 10.396, 16.236], [3.074, 6.449, 19.925], [9.882, 7.972, 18.036], [7.339, 8.043, 12.843], [0.678, 4.084, 15.559], [3.644, 0.441, 17.311], [7.003, 3.303, 15.751], [5.995, 6.603, 15.66], [6.935, 2.821, 14.436], [10.371, 10.09, 12.774], [8.721, 6.295, 15.063], [8.008, 9.141, 18.046]]}, "structure_after_r2SCAN": {"cell_angstrom": [10.5, 10.5, 29.0], "elements": "Si Si Si O O O O O Si O O O O O O O O O Si O Si O O O Si O O O O O Si O Si O O Si Si O Si Si Si O O O Si O O O Si O O Si O Si Si O O O O O O O O Si O O O Si Si O Si Si Hf O O Hf Hf O Hf O O O O O O Hf O Hf O Hf Hf O O Hf Hf O O O O Hf O O Hf O O O O Hf Hf Hf O Hf O O O O O Hf O O O O O Hf O Hf Hf O Hf O O O Hf O Hf O O O O O Hf O O O O O Sc Sc B O O O Sc O Sc B B O O O B O O O", "tags": "10100011001001011011010010101011010110001111011001101101000110010101100012212221222112122222121212221112112111221111212111212122111122222121112111111111111111111111", "positions_angstrom": [[6.017, 9.368, 10.867], [5.356, 6.507, 6.08], [5.574, 1.557, 9.382], [4.18, 5.397, 5.919], [1.628, 4.806, 5.848], [1.114, 8.47, 8.014], [4.948, 2.397, 10.591], [3.072, 3.08, 12.273], [8.049, 5.33, 6.292], [6.78, 2.412, 8.745], [8.795, 0.849, 14.36], [6.089, 2.103, 6.228], [2.906, 4.525, 8.143], [10.195, 4.102, 14.888], [0.042, 10.028, 6.216], [3.748, 10.332, 14.418], [6.622, 7.227, 12.807], [6.75, 5.894, 5.487], [2.814, 5.561, 9.374], [7.468, 8.98, 11.471], [1.043, 8.726, 6.422], [5.415, 8.122, 10.018], [2.514, 9.02, 5.863], [9.442, 9.755, 8.548], [1.077, 1.903, 9.562], [4.476, 9.098, 7.766], [2.518, 9.369, 12.333], [7.927, 3.803, 6.8], [10.218, 2.367, 12.83], [8.487, 1.21, 6.997], [10.56, 4.578, 10.639], [1.298, 0.673, 10.582], [0.017, 8.71, 9.172], [10.278, 4.823, 12.228], [3.513, 2.834, 6.206], [9.696, 3.798, 13.324], [10.247, 1.0, 13.673], [0.571, 7.324, 5.762], [4.574, 1.642, 6.579], [4.758, 7.742, 8.6], [3.561, 3.215, 10.756], [0.136, 3.026, 10.222], [6.141, 0.15, 9.92], [8.324, 6.889, 17.338], [0.358, 5.767, 6.201], [2.547, 2.574, 9.637], [0.726, 8.767, 10.605], [5.62, 6.753, 7.663], [9.351, 6.058, 8.726], [3.81, 4.824, 10.438], [9.171, 4.998, 9.9], [4.083, 9.208, 6.185], [5.078, 9.748, 12.15], [3.239, 7.933, 18.299], [9.804, 0.37, 7.419], [9.562, 7.451, 9.44], [4.896, 7.964, 5.461], [0.142, 5.61, 7.821], [4.504, 1.344, 8.184], [6.448, 9.542, 15.726], [1.542, 1.801, 17.456], [0.369, 1.413, 8.124], [4.37, 0.25, 5.762], [3.899, 9.288, 13.149], [9.456, 5.36, 5.465], [1.353, 5.476, 10.155], [3.315, 7.041, 8.767], [1.194, 9.93, 11.584], [5.537, 6.816, 13.949], [8.207, 6.273, 7.612], [3.06, 4.377, 6.52], [7.349, 2.369, 7.209], [8.163, 10.491, 15.979], [10.349, 5.765, 23.078], [6.853, 8.572, 23.133], [10.394, 3.012, 17.78], [1.603, 9.723, 22.702], [10.351, 0.515, 23.079], [8.6, 4.472, 22.707], [10.531, 4.335, 19.241], [1.601, 8.253, 21.312], [1.6, 5.729, 21.12], [3.35, 5.765, 23.073], [8.056, 3.741, 13.41], [5.139, 2.938, 18.275], [3.351, 1.889, 21.603], [7.073, 4.174, 19.483], [8.603, 9.722, 22.706], [6.848, 3.322, 23.134], [6.85, 1.886, 21.608], [1.6, 4.473, 22.701], [8.599, 3.002, 21.32], [6.991, 1.495, 19.394], [3.352, 7.139, 21.603], [8.505, 5.663, 19.029], [5.109, 10.978, 21.121], [6.737, 6.8, 19.389], [3.352, 8.575, 23.129], [5.106, 5.729, 21.122], [5.101, 4.473, 22.704], [3.219, 4.532, 18.633], [1.792, 7.299, 17.759], [5.072, 0.693, 18.853], [8.602, 8.252, 21.317], [1.183, 9.763, 17.132], [8.76, 4.317, 17.422], [8.6, 5.726, 21.123], [6.449, 8.13, 17.335], [1.604, 10.771, 18.958], [7.85, 5.556, 15.836], [5.104, 8.253, 21.315], [10.349, 1.887, 21.606], [4.484, 7.653, 17.326], [10.23, 6.881, 19.347], [5.062, 5.304, 13.809], [6.232, 5.124, 17.301], [8.6, 10.977, 21.124], [7.05, 3.037, 17.646], [6.85, 5.763, 23.08], [6.521, 1.264, 16.76], [3.141, 9.41, 18.963], [1.976, 4.838, 14.625], [1.599, 10.978, 21.119], [5.142, 1.061, 15.302], [10.354, 8.574, 23.129], [8.771, 10.87, 19.102], [5.105, 9.723, 22.704], [1.599, 3.002, 21.312], [1.566, 5.638, 18.982], [3.864, 2.658, 15.447], [5.948, 9.487, 18.653], [10.403, 9.631, 19.297], [6.852, 7.136, 21.607], [5.102, 3.004, 21.314], [10.35, 7.138, 21.605], [6.852, 0.513, 23.082], [3.352, 0.516, 23.072], [8.56, 8.489, 13.464], [3.349, 3.325, 23.127], [8.902, 1.6, 17.367], [5.285, 5.1, 19.05], [3.247, 1.572, 19.478], [10.351, 3.324, 23.131], [10.363, 1.688, 19.456], [6.254, 2.124, 13.982], [9.468, 8.799, 15.602], [3.303, 2.871, 17.45], [3.589, 4.013, 13.893], [9.083, 7.929, 14.598], [1.098, 4.395, 16.798], [0.865, 1.17, 14.807], [4.274, 7.854, 13.808], [2.177, 10.855, 15.881], [3.423, 6.85, 19.533], [10.277, 8.351, 17.678], [7.568, 8.194, 12.586], [0.963, 4.493, 15.392], [3.968, 0.728, 17.047], [7.226, 3.565, 15.561], [6.385, 6.914, 15.378], [7.169, 3.082, 14.258], [10.607, 10.258, 12.718], [9.151, 6.578, 14.754], [8.362, 9.44, 17.76]]}, "run_times": ["melt and quench of 2 cells with the learned potential PET-MAD, 64 runs (164 atoms): 2,344 to 6,112 s each on 4 vCPUs (AMD EPYC, Intel Xeon).", "r²SCAN relaxation, 128 runs (164 atoms): 100 to 1,274 s each on 16 vCPUs (AMD EPYC, Intel Xeon).", "HSE06 single point, 4 runs (164 atoms): 484 to 896 s each on 16 vCPUs (AMD EPYC, Intel Xeon)."]}